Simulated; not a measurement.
{"formula": "Ba2Au6ZnGa", "space_group": "R-3m", "property": "optical response and colour of a metal", "method": {"name": "r²SCAN", "program": "our DFT code", "known_error": "In our tests on 21 metals, its reflectance near 633 nm missed the measured one by 4 percentage points in the median, but by 19 to 28 in copper, TiN and AuAl₂, and in an earlier test by 38 in VN."}, "notes": ["The spectrum is that of independent particles, without local fields or spin–orbit coupling. The free electrons' damping isn't calculated, but taken as 0.1 eV. The transitions between bands are smeared by 0.1 eV, and their lifetimes, which would smooth peaks and dips, are left out.", "A reflectance is a flat surface's at normal incidence, and the colour is that of its mirror reflection in daylight. They and ε are means over polarisations. The film is free-standing and has that mean ε, and the sunlight is AM1.5G. The sphere is far smaller than the wavelength, and a value for a range is a mean over photon energy. The dip is the lowest clear local minimum from 390 to 750 nm, and its place is only rough.", "r²SCAN puts the filled d bands of Au too high, so any transitions from them begin too low, in a true metal by some tenths of an eV.", "The lowest plasmon is taken as the first energy at which ε₁ rises through zero with an ε₂ under 2, or under 5 if that zero is sharp. The strongest peak of energy loss can lie far higher. Over 8 eV ε₁ often grazes zero, so the plasmon can be many eV wide, and another zero could have counted. Its energy hasn't been tested against measurement."], "values": {"unscreened_plasma_energy_of_free_electrons_eV": 3.99, "least_unscreened_plasma_energy_over_polarisations_eV": 3.4, "polarisation_of_plasmon_and_onset": "across c", "lowest_plasmon_eV": 9.18, "interband_onset_eV": null, "reflectance_percent": {"450 nm": 58, "550 nm": 55, "633 nm": 57, "650 nm": 58}, "permittivity_at_633_nm": {"ε1": -5.7, "ε2": 14}, "dip_in_reflectance": {"wavelength_nm": 570, "reflectance_percent": 52}, "interband_ε2": {"0.5 eV": 50, "0.75 eV": 45, "1 eV": 34, "1.25 eV": 27, "1.5 eV": 19, "2 eV": 13, "3 eV": 6.1, "5 eV": 4.9}, "plasmonic_quality_−ε1/ε2_at_633_nm": 0.42, "colour_CIELAB": {"L*": 80, "a*": -2, "b*": -1, "C*": 2}, "sunlight_absorbed_by_an_opaque_piece_percent": 39, "daylight_through_a_10_nm_film_percent": 30, "width_of_hyperbolic_range_eV": 0.0, "absorption_of_a_small_sphere_in_water_um2_per_um3": {"400 to 700 nm": 26, "700 to 1350 nm": 6.0}, "mean_interband_ε2_from_800_to_2500_nm": 34}, "structure": {"cell": {"a": 6.894, "c": 17.757}, "sites": [["Ba", "6c", 0, 0, 0.2826], ["Au", "18h", 0.1391, 0.8609, 0.1105], ["Zn", "3a", 0, 0, 0], ["Ga", "3b", 0, 0, 0.5]], "relaxed_in": "r²SCAN", "starting_structure": "a calculated one from the Alexandria database"}, "ground_state": {"method": "r²SCAN", "program": "our DFT code", "energy_above_hull_meV_per_atom": 51, "magnetic_order": "none"}, "repeats": [{"of": "a metal's optical spectrum", "report": ["Where the record gives no value, any figure that this repeat has for it isn't a value either.", "Optical spectrum by independent particles, in VASP with r²SCAN, on the structure that r²SCAN relaxed in our DFT code, without local fields or spin–orbit coupling. It takes from our DFT code what the highest bands add to ε₁. The free electrons' damping isn't calculated, but taken as 0.1 eV. VASP smears the transitions by 0.25 eV, against 0.1 in our DFT code, so more of the lowest ones' absorption can show at 0.5 eV.", "The free electrons' plasma energy is 3.81 eV (4.1 across c and 3.2 along c). The plasmon is given for light polarised across c, where the crystal conducts best. That polarisation's ε₁ first rises through zero at 6.99 eV, but with an ε₂ of 2.7 that is too damped to count as a plasmon. With such a loss a zero counts only if its width is under a fifth of its energy, and this one's width is more than that energy. The lowest zero that is sharp, or has little loss, is the plasmon at 9.19 eV.", "The transitions between bands give a mean ε₂ of 58 at 0.5 eV, 34 at 1 eV, 14 at 2 eV, 6.5 at 3 eV and 4.8 at 5 eV. For light polarised across c, their ε₂ is already over 1 at 0.3 eV, the lowest energy that is looked at, so no onset is given. A clear window, in which it stays under 1 just above the plasmon, is looked for only where the plasmon lies under 5 eV.", "At 633 nm (1.96 eV) the mean ε is −3.8 + 14i, so that −ε₁/ε₂ is 0.26, and a flat surface reflects 55%, as a mean over polarisations. By axis, ε is −6.0 + 15i across c and 0.58 + 14i along c. By axis it reflects 58% across c and 47% along c, a contrast of 11 points.", "It reflects 56% at 450 nm, 56% at 550 nm and 55% at 650 nm, with a dip to 54% at 602 nm. In daylight that is a lightness L* of 80, with a* = −2 (red is positive and green negative) and b* = 0 (yellow is positive and blue negative), for a chroma of 2.", "An opaque piece absorbs 39% of sunlight (AM1.5G), and a free film 10 nm thick, with its ε averaged over directions, would pass 30% of daylight.", "A sphere of it in water, far smaller than the wavelength, has a cross-section for absorption, in μm² for each μm³, of 25 from 400 to 700 nm and 6.1 from 700 to 1350 nm, as means over photon energy. It has no strong, clear peak between 0.5 and 5 eV, but rises to 84 by 5 eV. The sphere's plasmon needs ε₁ near −3.5 and a small ε₂.", "From 800 to 2500 nm the transitions between bands give a mean ε₂ of 35. Within that range their ε₂ is 58 at 0.5 eV, 44 at 0.75 eV, 34 at 1 eV, 27 at 1.25 eV and 20 at 1.5 eV.", "From 6.99 eV to 7.93 eV, ε₁ is negative for one polarisation and positive for another, and that is the widest of several such stretches. But to count as hyperbolic it has to be larger in size than ε₂ in both, and no such range is 0.05 eV wide. Within that stretch it comes nearest at 7.40 eV, where ε is 0.13 + 2.7i across c and −0.22 + 3.3i along c.", "These values are from the mean of the spectra on several k-meshes, whose plasma energies are 3.7, 3.8 and 4.0 eV."]}], "notes_on_the_results": {"notes": ["The free electrons' plasma energy is 3.99 eV (4.3 across c and 3.4 along c). The plasmon is given for light polarised across c, where the crystal conducts best. That polarisation's ε₁ first rises through zero at 7.02 eV, but with an ε₂ of 2.7 that is too damped to count as a plasmon. With such a loss a zero counts only if its width is under a fifth of its energy, and this one's width is more than that energy. The lowest zero that is sharp, or has little loss, is the plasmon at 9.18 eV.", "For light polarised across c, the ε₂ of the transitions between bands is already over 1 at 0.3 eV, the lowest energy that is looked at, so no onset is given. A clear window, in which it stays under 1 just above the plasmon, is looked for only where the plasmon lies under 5 eV.", "At 633 nm, by axis, ε is −8.2 + 14i across c and −0.60 + 13i along c. Depending on the polarisation, it reflects 62% across c and 48% along c, a contrast of 15 points by the unrounded values.", "The absorption of a small sphere of it in water has no strong, clear peak between 0.5 and 5 eV, but rises to 85 μm² per μm³ by 5 eV. The sphere's plasmon needs ε₁ near −3.5 and a small ε₂.", "From 5.70 eV to 6.67 eV, ε₁ is negative for one polarisation and positive for another, and that is the widest of several such stretches. But to count as hyperbolic it has to be larger in size than ε₂ in both, and no such range is 0.05 eV wide. Within that stretch it comes nearest at 5.88 eV, where ε is −0.59 + 3.5i across c and 0.24 + 4.1i along c."]}, "run_times": {"this_property": ["Our DFT code, r²SCAN single point with independent-particle optics (10 atoms, 320 k-points, 159 bands, k·p interpolation between the k-points): 2.0 min on 4 vCPUs (AMD EPYC)."]}}